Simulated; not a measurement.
{"formula": "Pd3InSn2", "space_group": "P2_1/m", "property": "plasma frequency and Fermi velocity", "method": {"name": "r²SCAN", "program": "The DFT code and BoltzTraP2 26.3.1", "known_error": "In our tests on 28 metals, its plasma frequencies missed the measured ones by 13% in the median and were mostly too high, most of all in the magnets Fe and FeSn, at 1.7 and 2.6 times the measured."}, "notes": ["BoltzTraP2 interpolated the bands from 13856 irreducible k-points. The sums over the Fermi surface are at 300 K, without spin–orbit coupling. The plasma frequency is Drude's, unscreened. All electrons are taken to have one mean free path λ, which isn't calculated. Correlations that make electrons heavier are left out."], "structure": {"cell": {"a": 7.461, "b": 4.313, "c": 7.731, "beta": 108.77}, "sites": [["Pd", "2e", 0.1176, 0.25, 0.1227], ["Pd", "2e", 0.2437, 0.25, 0.4984], ["Pd", "2e", 0.3679, 0.25, 0.8744], ["In", "2e", 0.5283, 0.25, 0.3338], ["Sn", "2e", 0.7406, 0.25, 0.9856], ["Sn", "2e", 0.9752, 0.25, 0.6766]], "relaxed_in": "r²SCAN", "starting_structure": "a calculated one from the Alexandria database"}, "values": {"plasma_frequency_eV": 5.66, "rms_fermi_velocity_1e5_m_per_s": 9.48, "resistivity_times_mean_free_path_1e-16_ohm_m2": 15.3, "lowest_plasma_frequency_eV": 3.23, "highest_plasma_frequency_eV": 7.01, "resistivity_times_mean_free_path_along_best_axis_1e-16_ohm_m2": 10.1, "resistivity_times_mean_free_path_along_worst_axis_1e-16_ohm_m2": 43.6}, "ground_state": {"method": "r²SCAN", "program": "dft", "energy_above_hull_meV_per_atom": 75, "magnetic_order": "none"}, "notes_on_the_results": {"notes": ["The plasma frequency is 7.01 eV along b, 6.04 at 6° from a and 3.23 at 6° from the normal to the ab plane, with a root mean square of 5.66. On their own k-mesh, these sums have 0.27 states per eV and atom at the Fermi level.", "The resistivity times λ is 10.1 × 10⁻¹⁶ Ω m² along b, 13.5 at 5° from a and 43.6 at 5° from the normal to the ab plane, with a harmonic mean of 15.3.", "The remaining notes are on the crystal's structure and ground state.", "Another structure of this formula, one from Alexandria in space group Cmcm, lies 40 meV per atom below the crystal."]}, "run_times": {"this_property": ["r²SCAN single point with band energies, 30 runs (12 atoms, 200 k-points): from 20 s (bands at 99 k-points) to 90 s (bands at 989 k-points) on 16 vCPUs (Intel Xeon), summing to 24 min.", "BoltzTraP2, band interpolation and Boltzmann transport, 4 runs (12 atoms, 9 bands): from 7 s (99 irreducible k-points) to 20 s (1,744 irreducible k-points) on 4 vCPUs (AMD EPYC), summing to 45 s.", "BoltzTraP2, band interpolation and Boltzmann transport, 2 runs (12 atoms, 9 bands): 76 s (5,083 irreducible k-points) and 8.7 min (13,856 irreducible k-points) on 32 vCPUs (AMD EPYC).", "Together these used 12 vCPU-hours."]}}